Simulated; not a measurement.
{"formula": "UO2Br2", "space_group": "Pnma", "property": "band gap", "method": {"name": "HSE06, without phonons or spin–orbit coupling, but for the values that name the coupling", "program": "dft", "known_error": "In our three tests on gaps that end in an empty f level, HSE06 without spin–orbit coupling lay 0 to 1.1 eV above the measured optical gap."}, "notes": ["The change that spin–orbit coupling makes to the gap is from HSE06 made self-consistent with it."], "values": {"band_gap_eV": 2.65, "gap_type": "direct", "valence_top_at": "Γ", "conduction_bottom_at": "Γ", "least_direct_gap_eV": 2.65, "band_gap_with_spin_orbit_eV": 2.26, "least_direct_gap_with_spin_orbit_eV": 2.26}, "structure": {"cell": {"a": 5.93, "b": 8.93, "c": 8.914}, "sites": [["U", "4c", 0.0708, 0.25, 0.0739], ["O", "4c", 0.2822, 0.25, 0.9382], ["O", "4c", 0.3567, 0.25, 0.2787], ["Br", "8d", 0.2082, 0.5584, 0.1182]], "relaxed_in": "r²SCAN", "starting_structure": "a guess, made by putting other elements into another crystal's structure, and relaxing or resizing it with learned potentials"}, "ground_state": {"method": "r²SCAN", "program": "dft", "energy_above_hull_meV_per_atom": 0, "band_gap_eV": 1.55, "band_gap_with_spin_orbit_eV": 1.22, "magnetic_order": "none"}, "run_times": {"this_property": ["HSE06 single point with band energies (20 atoms, 36 k-points, bands at 7 k-points): 2.3 min on 32 vCPUs (AMD EPYC).", "HSE06 single point (20 atoms, 12 k-points): 51 s on 16 vCPUs (AMD EPYC).", "HSE06+SOC single point (20 atoms, 12 k-points): 8.6 min on 16 vCPUs (AMD EPYC).", "Together these used 3.8 vCPU-hours."]}}